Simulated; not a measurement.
{"material": "amorphous Zn₇₈In₁₄Sn₈ oxide", "family": "amorphous oxide semiconductors", "design": {"base": "Zn", "second": "In", "second_percent": 14, "third": "Sn", "third_percent": 8, "fourth": null, "fourth_percent": 0}, "nominal_atomic_percent": {"In": 6.51, "O": 53.49, "Sn": 3.72, "Zn": 36.28}, "method": "One cell of this glass, which learned potentials quenched from the melt and DFT then relaxed. One cell's values scatter about the glass's. Springs kept the hot anions from pairing. So fast a quench leaves more disorder than a real glass has, and the composition may really crystallise or unmix. VASP then calculated the cells in r²SCAN+rVV10 at one k-point, without spin. A cell counts as relaxed if no force is over 0.15 eV/Å. A learned potential proposes how the ions follow a strain or a field, and directions in which it slides are pinned. That can leave one cell's modulus a fifth too high. The moduli are Voigt's averages, an upper bound. Neighbours are counted within 1.32 times the cation's usual distance to its three nearest anions, and their means are over the cations. The mean bond length averages each kind of bond's median. The formation energy is from the elements' crystals and molecules, whose runs had their own cutoff and k-meshes, with no correction. The electrons' responses are plain r²SCAN's. The spectrum is of independent electrons on a finer mesh, with the empty bands raised by HSE06's shift. Tauc's line is fitted where α is 30,000 to 200,000 per cm, and no gap is given where it ends well below the cells' lowest transitions. The index is at 633 nm, from ε∞ in a finite field, with that spectrum's dispersion.", "check_against_measurements": {"summary": "Against measurements on dense films and bulk glasses of oxides and oxynitrides, this method's mean error, and its root-mean-square error in a change, were: density 1% low and 5% (45 cases); Young's modulus 18% low and 21% (29 cases); index 1% high and 3% (34 cases); dielectric constant κ 3% low and 37% (76 cases); Tauc gap 13% low and 23% (31 cases, and 1 with no value). Over amorphous materials of all sorts, they were 1% high and 2% for 50 bond lengths, and 1% high and 13% for 53 coordination numbers. No formation energy or thermal conductivity was compared.", "properties": {"density": {"bar": "met", "least_change_taken_as_resolved": "12%"}, "Young's modulus": {"bar": "missed, with an error in a change of 21% (23% among films), against a bar of 11% and 64% for predicting no change", "least_change_taken_as_resolved": "26%"}, "refractive index": {"bar": "missed, with an error in a change of 4.1% among films, against a bar of 3.5% and 19% for predicting no change", "least_change_taken_as_resolved": "7%"}, "dielectric constant κ": {"bar": "missed, with an error in a change of 37% (45% among films), against a bar of 15% and 90% for predicting no change", "least_change_taken_as_resolved": "57%"}, "mean bond length": {"bar": "missed, with an error in a change of 2.7% among films, against a bar of 2% and 22% for predicting no change", "least_change_taken_as_resolved": "4%"}, "mean coordination number": {"bar": "missed, with an error in a change of 13% (15% among films), against a bar of 10% and 69% for predicting no change", "least_change_taken_as_resolved": "17%"}}}, "atoms_in_the_cell": {"In": 6, "O": 53, "Sn": 4, "Zn": 36}, "density_g_per_cm3": 5.904, "youngs_modulus_gpa": 107.573, "mean_coordination": 4.413, "mean_bond_length_angstrom": 2.022, "formation_energy_ev_per_atom": -1.611, "bulk_modulus_gpa": 107.579, "shear_modulus_gpa": 40.34, "failures": [], "structure_from_the_learned_potential": {"cubic_cell_side_angstrom": 10.735, "positions_angstrom": {"In": [[9.73, 5.214, 4.256], [6.916, 1.513, 7.395], [5.252, 8.837, 6.574], [4.184, 3.967, 0.15], [4.339, 3.783, 7.316], [2.128, 9.762, 5.417]], "O": [[6.018, 0.231, 8.971], [2.401, 3.41, 9.946], [8.072, 5.423, 10.566], [5.917, 6.907, 2.38], [4.222, 1.805, 0.814], [7.846, 4.346, 4.884], [8.058, 2.188, 9.051], [3.244, 5.476, 1.273], [1.092, 9.282, 7.323], [5.168, 5.909, 10.205], [9.139, 3.911, 2.563], [2.189, 6.57, 9.46], [8.48, 1.474, 5.747], [6.41, 1.752, 3.538], [6.518, 8.191, 8.342], [4.292, 8.913, 0.435], [9.125, 9.317, 6.786], [5.2, 3.076, 9.04], [4.489, 5.826, 7.248], [2.456, 3.414, 6.534], [0.512, 8.343, 4.756], [9.325, 6.353, 5.976], [5.58, 2.538, 6.201], [9.849, 7.353, 8.596], [1.809, 0.312, 1.524], [8.073, 9.239, 3.785], [0.185, 3.585, 5.253], [10.077, 9.715, 1.917], [7.319, 5.027, 8.001], [3.528, 8.135, 5.456], [0.163, 5.936, 0.507], [10.58, 1.746, 0.065], [9.137, 10.168, 9.512], [6.221, 10.591, 5.962], [1.367, 6.382, 6.573], [0.908, 0.556, 4.736], [1.227, 9.167, 10.377], [4.29, 10.622, 3.345], [2.746, 0.776, 9.081], [3.633, 2.511, 4.005], [8.964, 6.726, 2.939], [3.448, 5.399, 4.281], [3.881, 8.632, 8.207], [1.473, 2.895, 2.535], [0.974, 5.491, 3.637], [2.438, 7.74, 2.553], [9.312, 1.344, 3.006], [0.26, 1.502, 7.626], [6.824, 0.189, 1.138], [6.359, 7.2, 5.47], [6.211, 3.749, 0.881], [10.532, 4.343, 8.603], [3.48, 0.426, 6.218]], "Sn": [[10.551, 7.759, 6.638], [2.074, 3.782, 4.251], [4.865, 1.14, 4.856], [8.114, 2.631, 3.998]], "Zn": [[8.287, 10.51, 2.328], [7.49, 5.708, 6.222], [10.486, 1.722, 5.731], [5.272, 9.195, 9.522], [9.925, 8.37, 3.303], [0.406, 0.322, 2.943], [0.783, 4.516, 6.953], [7.202, 7.486, 3.657], [3.656, 7.006, 10.674], [10.03, 2.504, 9.063], [9.185, 5.546, 1.364], [1.486, 6.09, 1.864], [2.253, 1.562, 7.342], [2.016, 6.969, 4.534], [4.087, 6.549, 2.669], [6.483, 5.77, 0.963], [5.97, 6.318, 8.546], [10.549, 10.434, 0.174], [8.113, 10.218, 5.391], [5.191, 9.933, 1.823], [10.428, 2.684, 1.802], [10.3, 10.489, 7.898], [9.022, 5.573, 8.84], [7.631, 0.514, 10.12], [2.886, 6.954, 7.682], [0.476, 7.462, 10.003], [1.856, 1.672, 10.645], [7.047, 3.796, 9.739], [1.229, 4.864, 9.915], [8.333, 8.648, 8.552], [4.697, 6.279, 5.337], [2.366, 9.207, 1.313], [5.999, 2.007, 1.655], [4.524, 1.287, 9.646], [3.061, 1.486, 2.432], [2.349, 9.632, 8.851]]}}, "structure_relaxed_by_dft": {"cubic_cell_side_angstrom": 10.708, "positions_angstrom": {"In": [[9.707, 5.198, 4.242], [6.902, 1.511, 7.376], [5.252, 8.815, 6.562], [4.181, 3.953, 0.144], [4.321, 3.772, 7.31], [2.137, 9.744, 5.388]], "O": [[6.014, 0.221, 8.937], [2.403, 3.392, 9.903], [8.041, 5.436, 10.527], [5.902, 6.915, 2.375], [4.209, 1.802, 0.821], [7.811, 4.348, 4.86], [8.041, 2.186, 9.029], [3.232, 5.437, 1.275], [1.1, 9.266, 7.293], [5.136, 5.891, 10.184], [9.11, 3.897, 2.549], [2.17, 6.548, 9.426], [8.456, 1.483, 5.745], [6.393, 1.737, 3.538], [6.506, 8.159, 8.323], [4.274, 8.883, 0.441], [9.105, 9.304, 6.765], [5.19, 3.062, 9.025], [4.477, 5.811, 7.228], [2.443, 3.417, 6.509], [0.521, 8.333, 4.734], [9.299, 6.346, 5.947], [5.569, 2.545, 6.192], [9.823, 7.339, 8.556], [1.801, 0.316, 1.52], [8.061, 9.211, 3.775], [0.169, 3.574, 5.237], [10.048, 9.679, 1.9], [7.296, 4.99, 7.975], [3.527, 8.117, 5.436], [0.155, 5.915, 0.499], [10.55, 1.747, 0.063], [9.117, 10.144, 9.491], [6.207, 10.566, 5.95], [1.357, 6.367, 6.545], [0.925, 0.565, 4.717], [1.226, 9.139, 10.345], [4.256, 10.584, 3.361], [2.739, 0.765, 9.063], [3.637, 2.515, 3.999], [8.944, 6.702, 2.926], [3.45, 5.376, 4.262], [3.883, 8.596, 8.182], [1.461, 2.884, 2.54], [0.974, 5.473, 3.634], [2.43, 7.712, 2.535], [9.289, 1.332, 3.006], [0.265, 1.502, 7.608], [6.791, 0.175, 1.136], [6.346, 7.189, 5.465], [6.208, 3.739, 0.892], [10.499, 4.336, 8.577], [3.475, 0.432, 6.213]], "Sn": [[10.525, 7.753, 6.61], [2.073, 3.77, 4.255], [4.855, 1.143, 4.854], [8.095, 2.626, 3.991]], "Zn": [[8.258, 10.474, 2.314], [7.466, 5.694, 6.21], [10.455, 1.713, 5.721], [5.266, 9.164, 9.51], [9.912, 8.341, 3.287], [0.391, 0.325, 2.931], [0.767, 4.51, 6.931], [7.196, 7.462, 3.66], [3.618, 6.992, 10.648], [10.006, 2.503, 9.036], [9.152, 5.528, 1.352], [1.476, 6.049, 1.856], [2.246, 1.564, 7.331], [2.015, 6.949, 4.522], [4.08, 6.531, 2.658], [6.462, 5.77, 0.966], [5.955, 6.291, 8.53], [10.528, 10.408, 0.167], [8.1, 10.201, 5.369], [5.155, 9.909, 1.832], [10.398, 2.678, 1.786], [10.284, 10.464, 7.887], [8.996, 5.567, 8.802], [7.617, 0.527, 10.105], [2.875, 6.932, 7.654], [0.458, 7.442, 9.971], [1.859, 1.659, 10.626], [7.04, 3.791, 9.722], [1.222, 4.838, 9.888], [8.309, 8.634, 8.532], [4.688, 6.262, 5.322], [2.348, 9.185, 1.311], [5.986, 2.002, 1.661], [4.52, 1.266, 9.627], [3.044, 1.494, 2.435], [2.356, 9.594, 8.825]]}}, "run_times": ["melt and quench on the learned potential PET-MAD-S 1.6 (with VASP's single points, to correct its pressure), 6 runs (99 to 103 atoms): 1,869 to 5,323 s each on 16 vCPUs (AMD EPYC, Intel Xeon).", "r²SCAN+rVV10 relaxation in VASP, 6 runs (99 to 103 atoms): 596 to 3,994 s each on 16 vCPUs (AMD EPYC, Intel Xeon).", "r²SCAN response to a field in VASP, 4 runs (99 to 103 atoms): 2,002 to 4,800 s each on 16 vCPUs (AMD EPYC, Intel Xeon).", "r²SCAN+rVV10 force constants in VASP, 4 runs (99 to 103 atoms): 1,320 to 3,082 s each on 16 vCPUs (AMD EPYC, Intel Xeon).", "r²SCAN+rVV10 elastic constants in VASP, 5 runs (99 to 103 atoms): 2,412 to 3,888 s each on 16 vCPUs (AMD EPYC, Intel Xeon).", "HSE06 levels in VASP, 4 runs (99 to 103 atoms): 338 to 452 s each on 16 vCPUs (AMD EPYC, Intel Xeon).", "r²SCAN optical spectrum in VASP, 4 runs (99 to 103 atoms): 1,178 to 1,812 s each on 16 vCPUs (AMD EPYC, Intel Xeon).", "r²SCAN+rVV10 elastic constants in VASP, with no result: 2,471 s on 16 vCPUs (AMD EPYC)."]}